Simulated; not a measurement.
{"formula": "W3Se2S4", "space_group": "P3m1", "property": "Seebeck coefficient against doping and temperature", "of": {"carriers": "electrons"}, "method": {"name": "Boltzmann equation at a constant relaxation time, on r²SCAN's bands with spin–orbit coupling and without rVV10", "program": "The DFT code and BoltzTraP2 26.3.1", "known_error": "In our tests on 18 doped crystals with gaps under 1 eV in r²SCAN, it missed 76 measured coefficients by 24 μV/K in the median, and nine in ten by under 100. Our checks add no k-points between the lines that a note describes, so a value can occasionally be off by several times what they show, above all where many bands cross near an edge, as in a supercell."}, "notes": ["Each mass is that of one parabolic band with as many electrons and the same conductivity or Seebeck coefficient. Those are of the electrons alone, and count the undoped crystal's own among them.", "While one sign of carrier conducts, the coefficient depends on how the relaxation time changes with energy, and not on its length. The second set of values has scattering in proportion to the density of states, which in doped crystals missed measurements by more, nearly always falling short, and sometimes had the wrong sign.", "Doping only moves the Fermi level in the static crystal's bands, which is crude at 10²¹ per cm³. Phonon drag and polarons are left out, and whether the crystal can be so doped or so heated isn't calculated.", "The remaining notes are on the crystal's structure and ground state.", "With spin–orbit coupling a gap in r²SCAN+rVV10 is usually too narrow, so it needn't be nearer the real one than the gap without."], "caution": "Some of these results are doubtful; see the notes after them.", "structure": {"cell": {"a": 3.21, "c": 19.662}, "sites": [["W", "1a", 0, 0, 0], ["W", "1a", 0, 0, 0.3569], ["W", "1b", "1/3", "2/3", 0.6729], ["Se", "1b", "1/3", "2/3", 0.0864], ["Se", "1b", "1/3", "2/3", 0.9136], ["S", "1a", 0, 0, 0.5941], ["S", "1a", 0, 0, 0.7517], ["S", "1b", "1/3", "2/3", 0.2781], ["S", "1b", "1/3", "2/3", 0.4357]], "relaxed_in": "r²SCAN+rVV10", "starting_structure": "a calculated one from the Alexandria database"}, "values": {"net_doping_per_cm3": [1e+18, 1e+19, 1e+20, 1e+21], "seebeck_coefficient_microvolt_per_K": {"300 K": [-526, -329, -139, -52], "600 K": [-611, -415, -224, -92], "900 K": [-422, -471, -284, -124]}, "seebeck_coefficient_with_scattering_by_density_of_states_microvolt_per_K": {"300 K": [-495, -299, -117, -3], "600 K": [-558, -363, -167, -19], "900 K": [-131, -392, -210, -46]}, "seebeck_coefficient_by_axis_microvolt_per_K": {"a": {"300 K": [-526, -329, -139, -52], "600 K": [-610, -413, -222, -91], "900 K": [-419, -469, -282, -123]}, "c": {"300 K": [-1040, -835, -570, -57], "600 K": [-828, -628, -407, -112], "900 K": [-549, -593, -392, -162]}}, "conductivity_over_relaxation_time_1e18_per_ohm_m_s": {"300 K": [0.058, 0.58, 5.7, 42], "600 K": [0.053, 0.53, 5.2, 40], "900 K": [0.081, 0.47, 4.5, 36]}, "conductivity_over_relaxation_time_by_axis_1e18_per_ohm_m_s": {"a": {"300 K": [0.086, 0.86, 8.6, 61], "600 K": [0.079, 0.79, 7.7, 58], "900 K": [0.12, 0.69, 6.6, 53]}, "c": {"300 K": [8e-05, 0.00087, 0.02, 5.2], "600 K": [0.0012, 0.013, 0.16, 4.0], "900 K": [0.0039, 0.024, 0.26, 3.5]}}, "undoped_seebeck_coefficient_microvolt_per_K": {"600 K": -211, "900 K": -174}, "undoped_seebeck_coefficient_with_scattering_by_density_of_states_microvolt_per_K": {"600 K": 202, "900 K": 150}, "undoped_seebeck_coefficient_by_axis_microvolt_per_K": {"a": {"600 K": -209, "900 K": -172}, "c": {"600 K": -560, "900 K": null}}, "undoped_conductivity_over_relaxation_time_1e18_per_ohm_m_s": {"600 K": 0.0028, "900 K": 0.062}, "undoped_conductivity_over_relaxation_time_by_axis_1e18_per_ohm_m_s": {"a": {"600 K": 0.0042, "900 K": 0.092}, "c": {"600 K": 5.3e-05, "900 K": 0.0028}}, "undoped_carriers_of_each_sign_per_cm3": {"600 K": 3.2e+16, "900 K": 8e+17}, "fermi_level_above_the_conduction_band_bottom_eV": {"300 K": [-0.1, -0.03, 0.05, 0.24], "600 K": [-0.24, -0.12, 0.01, 0.22], "900 K": [-0.39, -0.24, -0.05, 0.19]}, "conductivity_mass_in_electron_masses": {"300 K": [0.49, 0.49, 0.49, 0.67], "600 K": [0.53, 0.53, 0.54, 0.71], "900 K": [0.61, 0.61, 0.63, 0.78]}, "seebeck_mass_in_electron_masses": {"300 K": [1.3, 1.3, 1.2, 1.8], "600 K": [1.3, 1.3, 1.3, 1.6], "900 K": [1.4, 1.4, 1.4, 1.6]}, "highest_power_factor_over_relaxation_time_1e10_W_per_m_K2_s": {"300 K": 12, "600 K": 34, "900 K": 57}, "doping_at_that_power_factor_per_cm3": {"300 K": 9e+20, "600 K": 7e+20, "900 K": 7e+20}, "seebeck_coefficient_at_that_power_factor_microvolt_per_K": {"300 K": -56, "600 K": -105, "900 K": -142}, "with_a_coefficient_of_at_least_100_microvolt_per_K": {"highest_power_factor_over_relaxation_time_1e10_W_per_m_K2_s": {"300 K": 11}, "doping_at_that_power_factor_per_cm3": {"300 K": 8e+19}, "seebeck_coefficient_at_that_power_factor_microvolt_per_K": {"300 K": -160}}, "gap_of_these_bands_eV": 0.81}, "ground_state": {"method": "r²SCAN+rVV10", "program": "dft", "energy_above_hull_meV_per_atom": 20, "magnetic_order": "none"}, "notes_on_the_results": {"notes": ["The undoped crystal's own electrons and holes change the coefficient by 10 μV/K or more up to 10¹⁸ per cm³ at 900 K, and the second set's often at heavier doping and lower temperature too. Those values hang on the gap, and on giving electrons and holes the same relaxation time. r²SCAN usually makes a gap too narrow. HSE06 gives these bands a gap of 1.06 eV.", "The bands have a gap of 0.81 eV, against a gap of 1.05 eV without spin–orbit coupling.", "The sums count the calculated bands' states within 1.2 eV of the band edges, with BoltzTraP2's limit on the Fermi function's argument (fd._FD_XMAX) set to 60. For the second set, our script finds the mean squared velocity at each energy in bins of 0.005 meV, on up to eight randomly shifted k-meshes.", "BoltzTraP2 interpolated the bands from 330 k-points that symmetry leaves distinct, and misses further points near the edges by about 1 meV. The crystal's lattice planes lie up to 19.7 Å apart, so each k-point near a band edge was put on a line of 16 across the zone, at right angles to those planes. As a check, the sums were repeated with lines of half as many, and with a Fourier series that is smoother from one line to the next, each time with other random shifts. That changes the given tables of Seebeck coefficients and conductivities by 5% or less, with a coefficient's size taken as at least 86 μV/K and at most 500. Any that it changes by over 5%, or doesn't give, is null, as is an axis's coefficient wherever its conductivity is. So is any mass or power factor that rests on one, or itself changes by over 10%, or whose best doping isn't settled.", "The undoped values hang on the gap, and the coefficient above all on the assumption that electrons and holes have the same relaxation time. At 600 and 900 K the two sets disagree even in its sign, so the bands alone don't settle it. At 600 K they hold only for a perfect crystal, since a real one's defects can outnumber so few carriers. At 300 K so few carriers cross the gap that they aren't given.", "The values without an axis are for grains of all orientations side by side. It can conduct under 5% as well along c as it does at best, so the coefficient there is of little use, and a few carriers of the other sign can set it.", "The highest power factor is sought among the dopings of 10¹⁷ to 10²¹ per cm³ that give the coefficient the carriers' own sign, and leave the Fermi level within 0.5 eV of the gap. At 300 K its coefficient is under 100 μV/K in size, so the carriers' own conduction of heat would leave a poor thermoelectric.", "The remaining notes are on the crystal's structure and ground state.", "At its size, the gap in r²SCAN+rVV10 is typically 20 to 40% too narrow, by our tests, and can be under half the real one."]}, "run_times": {"this_property": ["r²SCAN single point, 2 runs (9 atoms): 9 s (98 k-points) and 14 s (288 k-points) on 4 vCPUs (AMD EPYC).", "r²SCAN single point with band energies, 2 runs (9 atoms, 98 k-points): 11 s (bands at 15 k-points) and 18 s (bands at 72 k-points) on 4 vCPUs (AMD EPYC).", "r²SCAN+SOC single point with band energies, 3 runs (9 atoms, 98 k-points): from 10 s (bands at 10 k-points) to 18 s (bands at 51 k-points) on 16 vCPUs (AMD EPYC), summing to 42 s.", "r²SCAN+SOC single point with band energies, 2 runs (9 atoms, 98 k-points): 3.6 min (bands at 133 k-points) and 4.4 min (bands at 132 k-points) on 4 vCPUs (Intel Xeon).", "BoltzTraP2, band interpolation and Boltzmann transport, 3 runs (9 atoms, 18 bands): from 29 s (170 irreducible k-points) to 83 s (330 irreducible k-points) on 4 vCPUs (AMD EPYC), summing to 3.1 min.", "Together these used 59 vCPU-minutes."]}}